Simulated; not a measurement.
{"formula": "IrIn3", "space_group": "P4_2/mnm", "property": "relaxed structure and formation energy", "method": {"name": "r²SCAN", "program": "dft", "known_error": "On alloys and other crystals with few anions or none in our tests, it missed measured formation enthalpies by 0.05 eV per atom and volumes by 1.5% on average."}, "notes": ["A learned potential took the relaxation's first steps, and DFT finished it. No distortion of lower symmetry was looked for, except any that an order of spins or orbitals brings, so the crystal may be unstable against one.", "The values with spin–orbit coupling rest on a further run, with no atom moved. All the others leave it out.", "The hull is built from a list of measured and predicted phases of these elements, in the same method. Most of those were relaxed by a learned potential and then loosely by DFT, which in a few left the potential's cell as it was.", "In our tests the cohesive energies of 22 transition metals missed by 0.4 eV per atom on average, and a compound carries its elements' errors in proportion.", "The states at the Fermi level are averaged over about 0.1 eV.", "A label such as In1 counts that element's sites, in the structure's order.", "The formation energy is relative to fcc Ir and tetragonal In."], "structure": {"cell": {"a": 7.037, "c": 7.265}, "sites": [["Ir", "4f", 0.158, 0.158, 0], ["In", "4c", 0, 0.5, 0], ["In", "8j", 0.35, 0.35, 0.2574]], "relaxed_in": "r²SCAN", "before_relaxation": {"source": "a calculated one from the Materials Project", "space_group": "P4_2/mnm", "cell": {"a": 7.047, "c": 7.269}, "sites": [["Ir", "4f", 0.1578, 0.1578, 0], ["In", "4c", 0, 0.5, 0], ["In", "8j", 0.3502, 0.3502, 0.257]]}}, "values": {"formation_energy_eV_per_atom": -0.266, "energy_above_hull_meV_per_atom": 0, "cohesive_energy_eV_per_atom": 3.85, "band_gap_eV": 0.0, "states_at_fermi_level_per_eV_per_atom": 0.19, "unenhanced_sommerfeld_coefficient_mJ_per_K2_per_mol_of_atoms": 0.45, "density_g_per_cm3": 9.91, "volume_Å3_per_atom": 22.49, "magnetic_order": "none", "formation_energy_with_spin_orbit_eV_per_atom": -0.256, "band_gap_with_spin_orbit_eV": 0.0, "states_at_fermi_level_with_spin_orbit_per_eV_per_atom": 0.2, "dimensions_of_bonding": 3, "is_polar": false, "nearest_neighbours_Å": {"Ir–In": 2.65}, "neighbours": {"Ir": "8 In (2 at 2.65, 2 at 2.67 and 4 at 2.79 Å) and 1 Ir at 3.15 Å", "In1": "2 Ir at 2.65 Å (180° apart) and 8 In (4 at 3.21 and 4 at 3.27 Å)", "In2": "3 Ir (1 at 2.67 and 2 at 2.79 Å) and 5 In (1 at 2.99, 2 at 3.21 and 2 at 3.27 Å)"}, "lowest_mixture_of_other_formulas": [{"formula": "Ir2In5", "space_group": "C2/c", "share_of_atoms": 0.656, "formation_energy_eV_per_atom": -0.262, "structure_is_from": "Alexandria"}, {"formula": "Ir2In9", "space_group": "P2_1/c", "share_of_atoms": 0.344, "formation_energy_eV_per_atom": -0.212, "structure_is_by_analogy": true}], "energy_above_that_mixture_meV_per_atom": -21}, "measured": ["Measured: band gap 0 eV (metallic, no gap)."], "notes_on_the_results": {"notes": ["Another structure of this formula, one from the Materials Project in space group Pnma, lies 3 meV per atom below the crystal, which counts as a tie, and its volume is about 7% smaller.", "The relaxed crystal is itself among the listed phases, one from the Materials Project, and the Materials Project or the COD lists a sample in its space group.", "No moments survive from a start with parallel spins.", "It has no gap, as the valence and conduction bands overlap, by at least 0.63 eV.", "With spin–orbit coupling it has no gap, as the valence and conduction bands overlap by at least 0.60 eV. Without it there is none, as they overlap by at least 0.63 eV. The two overlaps come from different k-points, so a change in them needn't all be the coupling's."]}, "run_times": {"relaxation_and_ground_state": ["r²SCAN single point, 4 runs (16 atoms): from 16 s (5×5×5 k-mesh, light settings) to 50 s (36 k-points, spin-polarised) on 4 vCPUs, summing to 2.6 min.", "r²SCAN relaxation (16 atoms, 108 k-points, 6 steps): 25 s on 16 vCPUs (AMD EPYC).", "r²SCAN single point with band energies, 2 runs (16 atoms, 128 k-points): 13 s (bands at 88 k-points) and 28 s (bands at 230 k-points) on 16 vCPUs (AMD EPYC).", "r²SCAN single point with band energies, 2 runs (16 atoms, 128 k-points, bands at 21 k-points): 42 to 61 s each on 4 vCPUs.", "r²SCAN single point with density of states (16 atoms, 54 k-points, 432-point k-mesh for the density of states): 10 s on 16 vCPUs (AMD EPYC).", "r²SCAN+SOC single point with density of states (16 atoms, 54 k-points, 432-point k-mesh for the density of states): 2.2 min on 16 vCPUs (AMD EPYC).", "r²SCAN+SOC single point with band energies (16 atoms, 54 k-points, bands at 12 k-points): 99 s on 16 vCPUs (Intel Xeon).", "Together these used 1.7 vCPU-hours."]}}